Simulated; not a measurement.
{"formula": "MnInAlF6", "space_group": "P312", "property": "refractive index and optical absorption", "method": {"name": "r²SCAN+U by independent particles, moved to HSE06's gap, without excitons, local fields, phonons or spin–orbit coupling", "program": "dft", "known_error": "We have no test on magnets, and in our tests on 54 other crystals with direct gaps over 1.2 eV, it missed the refractive index measured below the gap by 3% on average."}, "notes": ["In a magnet one shift for all transitions is crude, and those within an ion's own shell, which colour many such crystals, are missing.", "Spin–orbit coupling, which is left out, may change the gap and this spectrum.", "The onsets share the error of HSE06's gap. We have no test on such salts of divalent manganese, and in our tests on ten ionic halides without moments, to which it gave 4 to 6 eV, HSE06 was 1.1 to 2.6 eV narrower than the measured band gap.", "Coordinates of k are in the reciprocal axes of the conventional cell.", "The remaining notes are on the crystal's structure and ground state.", "In our tests on five chlorides and bromides, the gap in r²SCAN with a U was up to 1.5 eV too narrow. We have tested no fluoride, whose gap may be several eV too narrow.", "r²SCAN+U can choose the wrong magnetic order, or give one to a crystal that really has none."], "caution": "The crystal's structure or ground state is in some doubt; see the notes after the results.", "structure": {"cell": {"a": 5.339, "c": 5.838}, "sites": [["Mn", "1a", 0, 0, 0], ["In", "1d", "1/3", "2/3", 0.5], ["Al", "1e", "2/3", "1/3", 0], ["F", "6l", 0.3758, 0.065, 0.8232]], "relaxed_in": "r²SCAN+U (U = 1.7 eV on Mn)", "starting_structure": "a calculated one from the Alexandria database"}, "values": {"refractive_index_at_long_wavelengths": 1.56, "electronic_permittivity": 2.44, "refractive_index_at_589_nm": 1.59, "refractive_index_at_589_nm_by_polarisation": {"across c": 1.6, "along c": 1.57}, "birefringence_at_long_wavelengths": 0.02, "birefringence_at_589_nm": 0.026, "abbe_number": 27, "onset_of_direct_absorption_at_1_per_μm_eV": 5.08, "onset_above_band_gap_eV": 0.24, "onset_of_direct_absorption_at_10_per_μm_eV": 5.17, "direct_absorption_at_589_nm_per_μm": 0, "efficiency_of_an_ideal_solar_cell_0.5_μm_thick_by_direct_absorption_percent": 0.0}, "ground_state": {"method": "r²SCAN+U", "program": "dft", "energy_above_hull_meV_per_atom": 50, "magnetic_order": "ferromagnetic", "kind_of_order_is_decided_in_this_method": false}, "notes_on_the_results": {"notes": ["Every transition is moved up by 0.83 eV, which makes the least direct gap 5.08 eV, as in HSE06. The band gap in HSE06 is 4.84 eV, and without a phonon or the flip of a spin nothing is absorbed between the two.", "The transition across r²SCAN+U's least direct gap, at a point near k = (0.45, 0.1, 0.09), is allowed: its Kane energy 2|p|²/m is 1.67 eV, as a mean over polarisations (2.5 across c and 0.03 along c).", "Some polarisation reaches 1 per μm at 5.08 eV, and at 5.34 eV all of them do, a spread of 0.26 eV. By axis, it is first reached at 5.08 eV across c and 5.34 eV along c.", "Up to 12 eV, the mean ε₂, smoothed, has peaks of 2.7 at 5.8 eV, 2.8 at 7.1 eV and 1.4 at 10.6 eV.", "The remaining notes are on the crystal's structure and ground state.", "The magnetic order is undecided, since the lowest states are too close to rank with confidence.", "The gap depends on the order: in r²SCAN+U and on the same k-points, another state, with opposed spins and no net moment, has a gap that is 0.12 eV wider."]}, "run_times": {"this_property": ["HSE06 single point with band energies (9 atoms, 4×4×4 k-mesh, bands at 2 k-points, spin-polarised): 39 s on 16 vCPUs (AMD EPYC).", "r²SCAN+U single point with independent-particle optics, 2 runs (9 atoms, 392 k-points, spin-polarised): 73 s (1 k-point for the optics, 23 empty bands) and 9.2 min (36 empty bands) on 4 vCPUs (AMD EPYC).", "Together these used 52 vCPU-minutes."]}}